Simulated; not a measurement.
{"property": "hyperfine couplings of a paramagnetic defect, as ESR and ENDOR would see them", "host": "α-Al₂O₃", "formula": "Al2O3", "defect": "a vacancy of Al", "symbol": "v_Al", "charge": -2, "spin_S": "1/2", "method": "Every coupling is calculated by DFT, and not measured, in the plane-wave PAW program VASP 6.6.1 (a patched build), with the tensors as in Szász, Hornos, Marsman and Gali (Phys. Rev. B 88, 075202). Each is under its method's name: the screened hybrid HSE06; DD-PBE0, an unscreened hybrid with a share of 1/ε∞ = 0.322 of exact exchange (with ε∞ from r²SCAN in our DFT code); the meta-GGA r²SCAN; or the GGA PBEsol. With less exact exchange a trapped carrier tends to spread further. The cell has 190 sites, on r²SCAN's lattice from our DFT code, with the Γ point alone, a cutoff of 400 eV and the PAW files Al_GW and O. The starting structure and the spin came from an earlier search over sites, shapes and spins, in r²SCAN and HSE06 in our DFT code. HSE06 relaxed it at that spin, aiming at forces under 0.05 eV/Å. Each method was then made self-consistent at that one structure and spin, from HSE06's orbitals. The contact term includes VASP's perturbative term for the core's polarisation at O, which VASP finds with a GGA's potential in every method. It leaves out the frozen core's polarisation at Al. The calculation is scalar-relativistic, with no spin–orbit coupling, and so has no g shift and no orbital term. It has no vibrations either. Nuclear spins, moments and abundances are from EasySpin's table, after Stone (IAEA INDC(NDS)-0658 and 0650).", "lab_check": "For nuclei other than transition-metal guests' own, the method passed its check against 73 measured couplings of 45 centres: HSE06's median error in a coupling's size was 7%, with 65 within 30%. DD-PBE0's was 7%, r²SCAN's 10% and PBEsol's 19%. HSE06's median error in 16 measured quadrupole couplings' sizes was 8%, and 58 of 71 centres had the point group of their source's model. Signs weren't checked, and many of the measured values were read from abstracts or from others' tables. Another 8 measured centres have no finished calculation.", "known_error": "In tests in HSE06 on a few centres, the largest coupling of the atom with the most spin changed by up to 7% in a cell twice as large (5 centres, in SiC, AlN, Si₃N₄ and HfO₂), by up to 3% with a higher cutoff and finer grids (9 centres), and by under 1% when relaxed further (10). In the first two of those tests, weaker couplings changed by up to 11% and 6%. All of those were at the Γ point. For five more centres in smaller cells of InGaZnO₄, In₂O₃ and ZnO, three of them at a mean-value point, the higher cutoff and finer grids changed none by over 4%. In narrower gaps the spin reaches further, and the errors are larger: for Se⁺ in Si, in PBEsol, 512 sites on a mesh changed the nearest Si's coupling by about 20%, and a weaker one by over a factor of two. Each PAW file was tested on a few small radicals or free ions, against all-electron X2C in PySCF in the same functional, with the coupling's operator by our own code. Each isotope below has VASP's error in a for the worst test with s-like spin, and for the worst with pure p or d spin, whose a comes from polarisation alone, where there was such a test. Those errors are percentages of the all-electron HSE06 value, and a positive one lies on the side away from zero. With p or d spin, much of r²SCAN's and PBEsol's difference from HSE06 in a is this error in the core's treatment, so b and the atoms' spins compare the functionals more fairly. The field gradients weren't tested in that way. Quadrupole couplings of B, Zn, Ga, Ge and In may be somewhat off. Searching 61 defects again, with three times the random moves, found a lower state at 7 of their 183 stable charges (4%).", "definitions": "Couplings are for H = S·A·I, with the state's whole spin S, and include the sign of the isotope's magnetic moment. The isotropic part a is the contact term. The axial part b is half of the dipolar principal value of largest size, so an axial tensor has a + 2b along its axis and a − b across it. At g = 2, 28.0 MHz splits a line by 1 mT. Vzz is the electric field gradient's principal value of largest size, and η is |Vxx − Vyy|/|Vzz|. In the methods other than HSE06, b and Vzz are from the principal values whose axes lie nearest to HSE06's. An atom's spin is the net spin, in electrons, of all the space that is nearer to it than to any other atom, so a vacancy's is shared among its neighbours. The parts by angular momentum are those within its PAW sphere, which misses much of a diffuse orbital and can take in some of a neighbour's. Places are in Å from the defect's middle. They and the axes are in the Cartesian frame of the primitive cell below. A small v is a vacancy.", "notes": ["The quadrupole coupling of Al may be somewhat too small, through its PAW file."], "structure_in_HSE06": {"in_words": "One Al lies between the sites, with 6 O at 1.91 to 1.93 Å. A 6-fold site of Al is empty, 1.92 Å from the Al. A 6-fold site of Al is empty, 1.92 Å from the Al. The two empty sites are 3.85 Å apart. A host's atom between the sites, with an empty site beside it, has sometimes just swung aside, with its bonds whole.", "atoms_as_element_x_y_z_spin": ["Al 0.00 0.00 0.00 0.00", "O 1.64 -0.10 -0.99 0.01", "O -0.92 -1.37 -0.97 0.00", "O 0.73 -1.48 0.96 0.00", "O -1.65 0.12 0.96 0.00", "O 0.93 1.37 0.97 0.00", "O -0.72 1.50 -0.98 0.01", "O -1.52 0.02 -3.37 0.01", "O 0.77 -1.30 -3.38 0.02", "O -0.78 -1.33 3.36 0.00", "O -0.76 1.34 3.36 0.00", "O 1.55 -0.01 3.36 0.00", "O 0.77 1.40 -3.40 0.80", "Al 0.00 0.00 4.36 0.00", "Al -0.04 -0.06 -4.48 -0.01"]}, "spin_on_all_atoms_by_element": {"HSE06": {"Al": -0.02, "O": 1.02}, "DD-PBE0": {"Al": -0.02, "O": 1.02}, "r²SCAN": {"Al": -0.02, "O": 1.02}, "PBEsol": {"Al": -0.01, "O": 1.01}}, "isotopes": {"²⁷Al": {"I": "5/2", "γ/2π_MHz/T": 11.103, "Q_barn": 0.1466, "natural_abundance_percent": 100.0, "tests_on_radicals": {"with s-like spin": {"all_electron_a_in_HSE06_MHz": 640, "VASP's_error_percent": {"HSE06": -1, "r²SCAN": -5, "PBEsol": 0}}, "with pure p spin": {"all_electron_a_in_HSE06_MHz": -118, "VASP's_error_percent": {"HSE06": 4, "r²SCAN": 11, "PBEsol": -4}}, "VASP's_error_in_b_in_HSE06_percent": 0}}, "¹⁷O": {"I": "5/2", "γ/2π_MHz/T": -5.774, "Q_barn": -0.0256, "natural_abundance_percent": 0.038, "tests_on_radicals": {"with s-like spin": {"all_electron_a_in_HSE06_MHz": -275, "VASP's_error_percent": {"HSE06": 3, "r²SCAN": 15, "PBEsol": 6}}, "with pure p spin": {"all_electron_a_in_HSE06_MHz": -58.8, "VASP's_error_percent": {"HSE06": 5, "r²SCAN": 69, "PBEsol": 19}}, "VASP's_error_in_b_in_HSE06_percent": 2}}}, "about_the_shells": "No symmetry was imposed on the runs. The approximate point group has those of the crystal's operations that keep the nearby atoms within 0.07 Å (0.2 Å in a flexible network, if its bonds match), and the main spins and their couplings within 15%, in HSE06 or on a mesh if one was run. Spins and tensors are averaged over it, since the supercell and its k-point often have less symmetry than the defect. Where they split like nuclei by more than that, the group found is too low. A shell is the nuclei of one element that lie about as far from the defect's middle and whose principal values match within about 5% of the largest, by symmetry or by chance. Its values are their mean, and its place, neighbours and axis are those of one of them. Only the defect's own atoms, those with the most spin and the most strongly coupled are given, and none that lies nearly as close to the defect's image in the next cell. The values are for one frozen structure, whose spin can be gathered on fewer atoms than ESR finds. A real centre that hops or tunnels between like distortions shows their average, and one on another of the host's sites may differ.", "approximate_point_group": "C1", "shells": [{"nucleus": "²⁷Al", "count": 1, "role": "the defect's own", "place_Å": "0.00 0.00 0.00", "from_the_nearest_atom_with_the_most_spin_Å": 3.76, "neighbours": "6 O at 1.91 to 1.93 Å", "spin_on_each_atom": {"HSE06": 0.0, "DD-PBE0": 0.0, "r²SCAN": 0.0, "PBEsol": 0.0}, "isotropic_a_MHz": {"HSE06": -0.34, "DD-PBE0": -0.31, "r²SCAN": -0.6, "PBEsol": -0.77}, "axial_b_MHz": {"HSE06": 0.35, "DD-PBE0": 0.36, "r²SCAN": 0.32, "PBEsol": 0.27}, "principal_values_in_HSE06_MHz": [-0.7, -0.69, 0.36], "axis_of_b_in_HSE06": "-0.22 -0.35 0.91", "quadrupole_coupling_eQVzz/h_MHz": {"HSE06": 3.77, "DD-PBE0": 3.8, "r²SCAN": 3.52, "PBEsol": 3.67}, "η_in_HSE06": 0.12}, {"nucleus": "¹⁷O", "count": 1, "role": "the one with the most spin in HSE06", "place_Å": "0.77 1.40 -3.40", "neighbours": "3 Al at 1.87 to 1.99 Å", "spin_on_each_atom": {"HSE06": 0.8, "DD-PBE0": 0.841, "r²SCAN": 0.697, "PBEsol": 0.543}, "spin_in_its_sphere_in_HSE06": {"s": 0.012, "p": 0.653}, "isotropic_a_MHz": {"HSE06": -53.1, "DD-PBE0": -59.9, "r²SCAN": -91.4, "PBEsol": -24.4}, "core's_part_of_a_in_HSE06_MHz": 104, "axial_b_MHz": {"HSE06": -124, "DD-PBE0": -129, "r²SCAN": -109, "PBEsol": -83.1}, "principal_values_in_HSE06_MHz": [-301, 70.7, 70.6], "axis_of_b_in_HSE06": "0.09 -0.62 0.78", "quadrupole_coupling_eQVzz/h_MHz": {"HSE06": -13.1, "DD-PBE0": -13.9, "r²SCAN": -11.0, "PBEsol": -7.44}, "η_in_HSE06": 0.21}, {"nucleus": "¹⁷O", "count": 1, "place_Å": "1.64 2.64 -5.38", "from_the_nearest_atom_with_the_most_spin_Å": 2.5, "neighbours": "4 Al at 1.86 to 2.04 Å", "spin_on_each_atom": {"HSE06": 0.104, "DD-PBE0": 0.088, "r²SCAN": 0.123, "PBEsol": 0.126}, "spin_in_its_sphere_in_HSE06": {"s": 0.003, "p": 0.093}, "isotropic_a_MHz": {"HSE06": -16.2, "DD-PBE0": -17.3, "r²SCAN": -20.8, "PBEsol": -9.67}, "core's_part_of_a_in_HSE06_MHz": 15.3, "axial_b_MHz": {"HSE06": -18.6, "DD-PBE0": -16.1, "r²SCAN": -21.3, "PBEsol": -20.6}, "principal_values_in_HSE06_MHz": [-53.4, 2.41, 2.3], "axis_of_b_in_HSE06": "-0.42 -0.45 0.79", "quadrupole_coupling_eQVzz/h_MHz": {"HSE06": -0.97, "DD-PBE0": -1.05, "r²SCAN": -0.93, "PBEsol": -0.97}, "η_in_HSE06": 0.94}, {"nucleus": "²⁷Al", "count": 1, "place_Å": "2.48 1.37 -4.16", "from_the_nearest_atom_with_the_most_spin_Å": 1.87, "neighbours": "6 O at 1.83 to 1.95 Å", "spin_on_each_atom": {"HSE06": -0.007, "DD-PBE0": -0.007, "r²SCAN": -0.007, "PBEsol": -0.004}, "spin_in_its_sphere_in_HSE06": {"s": -0.003, "p": -0.005, "d": -0.001}, "isotropic_a_MHz": {"HSE06": -24.4, "DD-PBE0": -24.6, "r²SCAN": -22.6, "PBEsol": -18.4}, "axial_b_MHz": {"HSE06": 1.25, "DD-PBE0": 1.31, "r²SCAN": 1.01, "PBEsol": 0.87}, "principal_values_in_HSE06_MHz": [-26.0, -25.2, -21.9], "axis_of_b_in_HSE06": "0.89 0.08 -0.45", "quadrupole_coupling_eQVzz/h_MHz": {"HSE06": -1.65, "DD-PBE0": -1.74, "r²SCAN": -1.51, "PBEsol": -1.81}, "η_in_HSE06": 0.36}, {"nucleus": "²⁷Al", "count": 1, "place_Å": "-0.03 2.73 -2.32", "from_the_nearest_atom_with_the_most_spin_Å": 1.89, "neighbours": "6 O at 1.86 to 1.94 Å", "spin_on_each_atom": {"HSE06": -0.005, "DD-PBE0": -0.005, "r²SCAN": -0.005, "PBEsol": -0.003}, "spin_in_its_sphere_in_HSE06": {"s": -0.002, "p": -0.004, "d": -0.001}, "isotropic_a_MHz": {"HSE06": -19.6, "DD-PBE0": -20.1, "r²SCAN": -18.8, "PBEsol": -15.0}, "axial_b_MHz": {"HSE06": 1.11, "DD-PBE0": 1.14, "r²SCAN": 0.87, "PBEsol": 0.73}, "principal_values_in_HSE06_MHz": [-20.8, -20.5, -17.3], "axis_of_b_in_HSE06": "-0.44 0.68 0.59", "quadrupole_coupling_eQVzz/h_MHz": {"HSE06": -3.61, "DD-PBE0": -3.75, "r²SCAN": -3.18, "PBEsol": -2.79}, "η_in_HSE06": 0.62}, {"nucleus": "¹⁷O", "count": 1, "place_Å": "0.77 -1.30 -3.38", "from_the_nearest_atom_with_the_most_spin_Å": 2.7, "neighbours": "3 Al at 1.77 to 1.84 Å", "spin_on_each_atom": {"HSE06": 0.024, "DD-PBE0": 0.02, "r²SCAN": 0.035, "PBEsol": 0.043}, "spin_in_its_sphere_in_HSE06": {"s": 0.001, "p": 0.022}, "isotropic_a_MHz": {"HSE06": -4.54, "DD-PBE0": -4.79, "r²SCAN": -5.9, "PBEsol": -2.86}, "core's_part_of_a_in_HSE06_MHz": 3.48, "axial_b_MHz": {"HSE06": -4.59, "DD-PBE0": -3.95, "r²SCAN": -6.21, "PBEsol": -5.77}, "principal_values_in_HSE06_MHz": [-13.7, 0.08, 0.03], "axis_of_b_in_HSE06": "-0.09 0.99 0.13", "quadrupole_coupling_eQVzz/h_MHz": {"HSE06": 3.98, "DD-PBE0": 3.98, "r²SCAN": 3.8, "PBEsol": 3.52}, "η_in_HSE06": 0.16}, {"nucleus": "²⁷Al", "count": 1, "place_Å": "-0.04 -0.06 -4.48", "from_the_nearest_atom_with_the_most_spin_Å": 1.99, "neighbours": "6 O at 1.84 to 1.99 Å", "spin_on_each_atom": {"HSE06": -0.006, "DD-PBE0": -0.006, "r²SCAN": -0.006, "PBEsol": -0.004}, "spin_in_its_sphere_in_HSE06": {"s": -0.001, "p": -0.003, "d": -0.002}, "isotropic_a_MHz": {"HSE06": -12.0, "DD-PBE0": -12.1, "r²SCAN": -12.0, "PBEsol": -11.5}, "axial_b_MHz": {"HSE06": 0.97, "DD-PBE0": 1.04, "r²SCAN": 0.7, "PBEsol": 0.47}, "principal_values_in_HSE06_MHz": [-13.1, -12.9, -10.1], "axis_of_b_in_HSE06": "0.42 0.74 0.52", "quadrupole_coupling_eQVzz/h_MHz": {"HSE06": 4.62, "DD-PBE0": 4.83, "r²SCAN": 3.95, "PBEsol": 3.32}, "η_in_HSE06": 0.57}, {"nucleus": "¹⁷O", "count": 1, "place_Å": "-0.91 1.38 -5.41", "from_the_nearest_atom_with_the_most_spin_Å": 2.62, "neighbours": "4 Al at 1.84 to 1.98 Å", "spin_on_each_atom": {"HSE06": 0.018, "DD-PBE0": 0.016, "r²SCAN": 0.021, "PBEsol": 0.019}, "spin_in_its_sphere_in_HSE06": {"p": 0.017}, "isotropic_a_MHz": {"HSE06": -1.5, "DD-PBE0": -1.94, "r²SCAN": -1.63, "PBEsol": 0.44}, "core's_part_of_a_in_HSE06_MHz": 2.79, "axial_b_MHz": {"HSE06": -3.79, "DD-PBE0": -3.48, "r²SCAN": -4.11, "PBEsol": -3.39}, "principal_values_in_HSE06_MHz": [-9.08, 2.3, 2.27], "axis_of_b_in_HSE06": "0.57 0.14 0.81", "quadrupole_coupling_eQVzz/h_MHz": {"HSE06": 2.19, "DD-PBE0": 2.21, "r²SCAN": 2.02, "PBEsol": 1.93}, "η_in_HSE06": 0.43}], "agreement_between_methods": {"about": "Each is against HSE06. The overlap is 1 − Σ|s − s′|/Σ(|s| + |s′|) over all atoms, and is 1 where their spins are the same. The counts and the mean are over the shells above that have a principal value of 5 MHz or more in HSE06, and the mean is of the changes' sizes, in the principal value whose axis lies nearest to that of HSE06's largest.", "DD-PBE0": {"overlap_of_the_atoms'_spins": 0.96, "shells_with_the_same_sign_of_a": "7 of 7", "same_strongest_shell": true, "mean_change_in_the_largest_principal_value_percent": 4}, "r²SCAN": {"overlap_of_the_atoms'_spins": 0.9, "shells_with_the_same_sign_of_a": "7 of 7", "same_strongest_shell": true, "mean_change_in_the_largest_principal_value_percent": 11}, "PBEsol": {"overlap_of_the_atoms'_spins": 0.75, "shells_with_the_same_sign_of_a": "6 of 7", "same_strongest_shell": true, "mean_change_in_the_largest_principal_value_percent": 19}}, "host_crystal": {"space_group": "R-3c", "primitive_cell_Å": ["-4.7596 0.0000 0.0000", "2.3798 -4.1219 0.0000", "-2.3798 1.3740 4.3321"], "supercell_matrix": [[-2, -3, -1], [0, 2, -1], [3, 0, -1]], "nearest_image_Å": 12.7}, "run_times": ["a rough start in PBEsol or PBEsol+U, an HSE06 relaxation, and the couplings in HSE06 and then in the three other methods, in VASP (189 atoms): 3,397 s on 16 vCPUs (Intel Xeon)."]}